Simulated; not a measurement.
{"material": "amorphous Al₄₁B₃₇Mg₂₂ oxide", "nominal_atomic_percent": {"Al": 17.15, "B": 15.48, "Mg": 9.21, "O": 58.16}, "how_its_cells_were_made": "The learned potential PET-MAD-S 1.6 cooled 6 melts of about 98 atoms (starting temperature 3300 to 3700 K) at 90 to 100 K/ps, with its pressure corrected to DFT's, to 45% of their starting temperature, and then to 300 K in a few ps. VASP, in r²SCAN+rVV10 without spin, then relaxed each glass's atoms and volume at 0 K. Springs kept the hot anions from pairing. So fast a quench leaves more disorder than a real glass has, and the composition may really crystallise or unmix.", "cell": "Number 4 of 6. One cell's values scatter about the glass's.", "atoms_in_the_cell": {"Al": 16, "B": 16, "Mg": 9, "O": 57}, "structure": {"method": "A learned potential's quench, last relaxed in r²SCAN+rVV10 by our DFT code.", "cubic_cell_side_angstrom": 10.037, "positions_angstrom": {"Al": [[3.42, 8.62, 0.53], [6.83, 8.46, 4.31], [6.6, 1.47, 4.79], [2.29, 8.92, 3.46], [8.47, 0.36, 0.89], [7.3, 4.64, 7.32], [2.96, 1.64, 0.03], [4.58, 7.12, 4.28], [1.86, 0.95, 6.98], [4.71, 3.76, 5.69], [6.6, 8.17, 0.05], [0.48, 3.96, 0.64], [9.93, 6.37, 7.35], [6.63, 7.14, 7.05], [8.08, 2.63, 9.07], [1.26, 6.62, 1.86]], "B": [[9.84, 3.8, 8.07], [2.68, 4.71, 0.17], [9.41, 8.73, 8.54], [4.29, 1.99, 8.06], [5.08, 3.2, 2.33], [8.66, 6.25, 1.12], [9.46, 0.18, 6.57], [4.05, 4.96, 3.38], [2.02, 3.13, 5.27], [6.39, 0.95, 7.48], [0.74, 4.1, 3.34], [9.57, 8.9, 4.5], [7.68, 3.92, 4.63], [2.1, 6.95, 5.79], [0.98, 0.69, 1.86], [2.53, 8.28, 7.64]], "Mg": [[9.56, 6.42, 4.11], [9.84, 1.67, 3.86], [5.14, 4.14, 8.92], [5.36, 9.74, 2.4], [5.61, 6.19, 1.7], [5.9, 1.28, 0.31], [4.36, 6.82, 8.61], [7.92, 3.61, 2.08], [3.59, 1.39, 3.86]], "O": [[2.29, 3.39, 0.36], [8.31, 4.9, 3.95], [8.18, 6.2, 6.98], [1.56, 5.49, 0.55], [6.38, 8.17, 8.38], [9.56, 7.01, 1.82], [3.8, 5.24, 9.73], [7.07, 1.25, 8.65], [5.89, 7.6, 3.1], [0.76, 6.63, 5.8], [8.5, 8.04, 4.56], [0.03, 7.54, 8.62], [5.23, 1.87, 2.18], [2.87, 4.09, 5.52], [0.63, 8.44, 3.9], [4.92, 7.64, 0.48], [9.03, 9.1, 7.22], [8.74, 3.45, 7.33], [1.78, 0.68, 3.02], [7.41, 6.75, 0.76], [4.57, 2.36, 9.51], [4.76, 5.25, 4.55], [2.25, 8.09, 1.8], [3.81, 6.07, 2.66], [7.03, 4.02, 8.97], [2.84, 1.6, 8.25], [5.99, 4.17, 1.97], [2.96, 8.3, 8.92], [0.81, 3.36, 4.54], [9.08, 9.45, 9.62], [2.06, 9.26, 6.87], [0.58, 4.86, 7.9], [4.57, 3.2, 7.34], [5.06, 2.26, 4.82], [9.87, 3.06, 9.27], [9.66, 0.5, 2.18], [3.98, 0.2, 0.73], [5.02, 0.85, 7.56], [8.95, 4.92, 0.89], [2.75, 7.01, 7.05], [6.84, 9.64, 0.99], [0.14, 1.16, 7.15], [1.07, 5.4, 3.23], [6.79, 4.04, 5.69], [9.51, 0.12, 5.12], [7.87, 2.61, 4.09], [5.83, 7.72, 5.59], [6.73, 0.06, 3.79], [0.26, 3.3, 2.33], [2.81, 7.36, 4.7], [5.69, 5.7, 7.54], [1.42, 0.95, 0.63], [7.11, 0.88, 6.34], [7.93, 2.07, 0.78], [2.27, 1.78, 5.47], [3.93, 9.44, 3.71], [3.86, 3.66, 2.91]]}}, "density": {"method": "The volume that VASP's r²SCAN+rVV10 gave after the learned potential's quench.", "known_error": "It was 4% from the measured density (root mean square) in 45 oxide glasses and dense films.", "g_per_cm3": 2.85}, "thermal_conductivity": {"method": "Calculated by the harmonic theory of Allen and Feldman, in r²SCAN+rVV10 without spin, by our plane-wave PAW DFT code. That relaxed the cell's atoms again at its volume, to 0.003 eV/Å, and found its force constants by perturbation theory, at 500 eV and Γ. They were interpolated to 4×4×4 wavevectors, with the long-ranged forces of the Born charges. A mode's diffusivity sums its couplings to the others by the heat flux, and we gave that sum's delta function a Gaussian's standard deviation of 1.7 meV, which is four spacings of the lower half of the modes. The modes have Bose–Einstein statistics, and the structure is frozen at every temperature. Anharmonicity, the long free paths of sound waves, any electrons' heat and a film's interfaces are left out.", "known_error": "It usually reads low, and it failed its check on films. For about 55 bulk oxide glasses at room temperature, it gave a median 0.8 of the measured value, and 0.65 to 1.1 for eight in ten. About a quarter of those were measured as diffusivities, which we multiplied by our own heat capacities. For 19 oxide and nitride films the median was 0.8 too, but that range was 0.5 to 1.6, and it predicted the changes between one laboratory's films no better than assuming none. In–Zn and In–Ga–Zn oxides read 0.45 to 0.75, and no oxide of Hf or Zr could be checked. Other temperatures are nearly unchecked, and the cold values can be much lower still, as Si₃N₄'s was at 100 K.", "cautions": ["Some of these results are doubtful; see the notes after them."], "at_300_k_w_per_m_k": 1.09, "along_x_y_and_z_at_300_k_w_per_m_k": [1.14, 1.09, 1.03], "by_temperature_w_per_m_k": {"100 K": 0.495, "150 K": 0.722, "200 K": 0.885, "250 K": 1.0, "300 K": 1.09, "400 K": 1.2, "500 K": 1.26, "600 K": 1.3}, "notes_on_the_results": {"cautions": ["In this cell, some interpolated modes away from Γ are imaginary, and are left out.", "In this cell, halving or doubling the Gaussian changes the value at 100 K by 14%."]}}, "dielectric_response": {"method": "Perturbation theory in r²SCAN+rVV10 by our DFT code, on a shifted 2×2×2 mesh, with the ions' part from the harmonic modes at Γ. One soft mode can dominate that part in a cell.", "known_error": "These weren't themselves checked against measurements. In 356 oxide cells both constants were a median 2% above those of a method in VASP, whose static constant erred by about 25% against measured oxides. That one was 1.6 to 1.8 times too high for five of nine films with much La or Zr, and only 0.4 to 0.6 of the four highest measured constants, those of Nb₂O₅, SrTa₂O₆, LaLuO₃ and a bismuth borate.", "electronic_dielectric_constant": 2.67, "static_dielectric_constant": 7.7, "mean_born_charges_e": {"Al": 2.78, "B": 2.15, "Mg": 2.06, "O": -1.71}}, "run_times": ["r²SCAN+rVV10 relaxation, perturbation theory with a field and Allen–Feldman sums in our DFT code (98 atoms): 288 s on 16 vCPUs (AMD EPYC)."]}